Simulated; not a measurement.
{"series": "A free film of a compound in the phase polar orthorhombic (Pca2₁) with (001) faces, 6 layers of cations thick, in a 1×2 cell, at its crystal's own lattice, with 3 × (F⁻ added on the polarisation's positive face and O replaced by F on its negative one) in the cell", "what_changes": "the compound", "about": "These values are gathered from the members' own records, and the series may have further members that aren't given here. A pair of members is compared in the methods that have both. The methods disagree on it if two put it in opposite orders, each by more than any stated margin, and it's otherwise too close to tell if one is within that margin. Signs are counted likewise. A percentage is null where the mean size is within the margin. Agreement between methods doesn't show that they're right.", "quantities": [{"quantity": "the film's energy over the compound's usual crystal, against free HF and H2O at 0 K, in meV per cation", "methods_and_checks": ["Single points, in VASP unless another code is named, on r²SCAN+rVV10 structures that the learned potential PET-MAD searched, at 0 K with static nuclei. One-shot HSE06 is HSE06's energy and levels on r²SCAN+rVV10's orbitals, without self-consistency. It hasn't been checked against measurements. A search with twice the effort, from another seed, found a lower form, by over 0.02 J/m², in 3 of 34 films with an ending or moved ions that keep their phase. The largest gain was 0.09 J/m², or 8% of their mean surface energy. The records give the forms so found, but a film with no such start may have missed as much."], "members": [{"member": "HfO2", "note": "A film that we count as having left this phase is 0.03 J/m² lower in r²SCAN+rVV10. Its faces have over 11 μC/cm² of uncancelled charge. It seems to have split into two opposed polar domains, so no shift is given.", "r²SCAN+rVV10": 250.1, "r²SCAN": 204.8, "PBEsol": 208.4, "LDA": 229.0, "one-shot HSE06": 203.2, "HSE06": 203.2}, {"member": "ZrO2", "note": "A film that we count as having left this phase is 0.02 J/m² lower in r²SCAN+rVV10. Its faces have over 11 μC/cm² of uncancelled charge. It seems to have split into two opposed polar domains, so no shift is given.", "r²SCAN+rVV10": 203.8, "r²SCAN": 161.6, "PBEsol": 172.2, "LDA": 193.7, "one-shot HSE06": 167.7, "HSE06": 167.6}, {"member": "Hf0.5Zr0.5O2", "note": "A film that we count as having left this phase is 0.02 J/m² lower in r²SCAN+rVV10. Its faces have over 11 μC/cm² of uncancelled charge. It seems to have split into two opposed polar domains, so no shift is given.", "r²SCAN+rVV10": 223.9, "r²SCAN": 180.1, "PBEsol": 187.8, "LDA": 208.7, "one-shot HSE06": 182.5, "HSE06": 182.1}], "agreement": {"margin": 3.0, "all methods": {"on_each_member's_sign": {"agree": 3, "disagree": 0}, "on_each_pair's_order": {"agree": 3, "disagree": 0}}, "r²SCAN against r²SCAN+rVV10": {"on_each_member's_sign": {"agree": 3, "disagree": 0}, "on_each_pair's_order": {"agree": 3, "disagree": 0}, "mean_difference": -43.8, "mean_absolute_difference_as_percent_of_the_mean_size": 19.4, "mean_absolute_difference_in_changes_between_members_as_percent_of_their_mean_size": 6.7}, "PBEsol against r²SCAN+rVV10": {"on_each_member's_sign": {"agree": 3, "disagree": 0}, "on_each_pair's_order": {"agree": 3, "disagree": 0}, "mean_difference": -36.5, "mean_absolute_difference_as_percent_of_the_mean_size": 16.1, "mean_absolute_difference_in_changes_between_members_as_percent_of_their_mean_size": 21.8}, "LDA against r²SCAN+rVV10": {"on_each_member's_sign": {"agree": 3, "disagree": 0}, "on_each_pair's_order": {"agree": 3, "disagree": 0}, "mean_difference": -15.5, "mean_absolute_difference_as_percent_of_the_mean_size": 6.8, "mean_absolute_difference_in_changes_between_members_as_percent_of_their_mean_size": 23.8}, "one-shot HSE06 against r²SCAN+rVV10": {"on_each_member's_sign": {"agree": 3, "disagree": 0}, "on_each_pair's_order": {"agree": 3, "disagree": 0}, "mean_difference": -41.5, "mean_absolute_difference_as_percent_of_the_mean_size": 18.4, "mean_absolute_difference_in_changes_between_members_as_percent_of_their_mean_size": 23.3}, "HSE06 against r²SCAN+rVV10": {"on_each_member's_sign": {"agree": 3, "disagree": 0}, "on_each_pair's_order": {"agree": 3, "disagree": 0}, "mean_difference": -41.6, "mean_absolute_difference_as_percent_of_the_mean_size": 18.4, "mean_absolute_difference_in_changes_between_members_as_percent_of_their_mean_size": 23.1}}}, {"quantity": "the film's gap, in eV", "methods_and_checks": ["Single points, in VASP unless another code is named, on r²SCAN+rVV10 structures that the learned potential PET-MAD searched, at 0 K with static nuclei. One-shot HSE06 is HSE06's energy and levels on r²SCAN+rVV10's orbitals, without self-consistency. The crystals' ionisation energies in HSE06, one-shot or self-consistent, against 9 from photoemission on oxides and GaN: 7% off on average (our mark is 10%), and 3 are too large in size; the changes between them are 71% off (mark 50%), and 24 of 27 go the right way. This missed our marks. A search with twice the effort, from another seed, found a lower form, by over 0.02 J/m², in 3 of 34 films with an ending or moved ions that keep their phase. The largest gain was 0.09 J/m², or 8% of their mean surface energy. The records give the forms so found, but a film with no such start may have missed as much. One-shot gaps are wider than self-consistent ones by 10% in TiO2, 32% in CeO2, and within 5% of them in our other compounds that had both."], "members": [{"member": "HfO2", "note": "A film that we count as having left this phase is 0.03 J/m² lower in r²SCAN+rVV10. Its faces have over 11 μC/cm² of uncancelled charge. It seems to have split into two opposed polar domains, so no shift is given.", "r²SCAN+rVV10": 4.51, "one-shot HSE06": 5.7, "HSE06": 5.57}, {"member": "ZrO2", "note": "A film that we count as having left this phase is 0.02 J/m² lower in r²SCAN+rVV10. Its faces have over 11 μC/cm² of uncancelled charge. It seems to have split into two opposed polar domains, so no shift is given.", "r²SCAN+rVV10": 4.1, "one-shot HSE06": 5.34, "HSE06": 5.25}, {"member": "Hf0.5Zr0.5O2", "note": "A film that we count as having left this phase is 0.02 J/m² lower in r²SCAN+rVV10. Its faces have over 11 μC/cm² of uncancelled charge. It seems to have split into two opposed polar domains, so no shift is given.", "r²SCAN+rVV10": 4.3, "one-shot HSE06": 5.55, "HSE06": 5.46}], "agreement": {"margin": 0.05, "all methods": {"on_each_member's_sign": {"agree": 3, "disagree": 0}, "on_each_pair's_order": {"agree": 3, "disagree": 0}}, "one-shot HSE06 against r²SCAN+rVV10": {"on_each_member's_sign": {"agree": 3, "disagree": 0}, "on_each_pair's_order": {"agree": 3, "disagree": 0}, "mean_difference": 1.23, "mean_absolute_difference_as_percent_of_the_mean_size": 28.5, "mean_absolute_difference_in_changes_between_members_as_percent_of_their_mean_size": 14.6}, "HSE06 against r²SCAN+rVV10": {"on_each_member's_sign": {"agree": 3, "disagree": 0}, "on_each_pair's_order": {"agree": 3, "disagree": 0}, "mean_difference": 1.12, "mean_absolute_difference_as_percent_of_the_mean_size": 26.1, "mean_absolute_difference_in_changes_between_members_as_percent_of_their_mean_size": 24.4}}}, {"quantity": "the vacuum's level beside the polarisation's negative face, over that beside its positive one, in eV", "methods_and_checks": ["Single points, in VASP unless another code is named, on r²SCAN+rVV10 structures that the learned potential PET-MAD searched, at 0 K with static nuclei. One-shot HSE06 is HSE06's energy and levels on r²SCAN+rVV10's orbitals, without self-consistency. It hasn't been checked against measurements. A search with twice the effort, from another seed, found a lower form, by over 0.02 J/m², in 3 of 34 films with an ending or moved ions that keep their phase. The largest gain was 0.09 J/m², or 8% of their mean surface energy. The records give the forms so found, but a film with no such start may have missed as much."], "members": [{"member": "HfO2", "note": "A film that we count as having left this phase is 0.03 J/m² lower in r²SCAN+rVV10. Its faces have over 11 μC/cm² of uncancelled charge. It seems to have split into two opposed polar domains, so no shift is given.", "r²SCAN+rVV10": 0.14, "r²SCAN": 0.14, "PBEsol": 0.15, "LDA": 0.16}, {"member": "ZrO2", "note": "A film that we count as having left this phase is 0.02 J/m² lower in r²SCAN+rVV10. Its faces have over 11 μC/cm² of uncancelled charge. It seems to have split into two opposed polar domains, so no shift is given.", "r²SCAN+rVV10": 0.31, "r²SCAN": 0.31, "PBEsol": 0.3, "LDA": 0.31}, {"member": "Hf0.5Zr0.5O2", "note": "A film that we count as having left this phase is 0.02 J/m² lower in r²SCAN+rVV10. Its faces have over 11 μC/cm² of uncancelled charge. It seems to have split into two opposed polar domains, so no shift is given.", "r²SCAN+rVV10": 0.15, "r²SCAN": 0.15, "PBEsol": 0.16, "LDA": 0.17}], "agreement": {"margin": 0.05, "all methods": {"on_each_member's_sign": {"agree": 3, "disagree": 0}, "on_each_pair's_order": {"agree": 2, "disagree": 0, "too_close_to_tell": 1}}, "r²SCAN against r²SCAN+rVV10": {"on_each_member's_sign": {"agree": 3, "disagree": 0}, "on_each_pair's_order": {"agree": 2, "disagree": 0, "too_close_to_tell": 1}, "mean_difference": 0.0, "mean_absolute_difference_as_percent_of_the_mean_size": 0.0, "mean_absolute_difference_in_changes_between_members_as_percent_of_their_mean_size": 0.0}, "PBEsol against r²SCAN+rVV10": {"on_each_member's_sign": {"agree": 3, "disagree": 0}, "on_each_pair's_order": {"agree": 2, "disagree": 0, "too_close_to_tell": 1}, "mean_difference": 0.00333, "mean_absolute_difference_as_percent_of_the_mean_size": 5.0, "mean_absolute_difference_in_changes_between_members_as_percent_of_their_mean_size": 11.8}, "LDA against r²SCAN+rVV10": {"on_each_member's_sign": {"agree": 3, "disagree": 0}, "on_each_pair's_order": {"agree": 2, "disagree": 0, "too_close_to_tell": 1}, "mean_difference": 0.0133, "mean_absolute_difference_as_percent_of_the_mean_size": 6.7, "mean_absolute_difference_in_changes_between_members_as_percent_of_their_mean_size": 11.8}}}]}